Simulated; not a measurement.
{"formula": "Hf4NbAl3", "space_group": "P4/mmm", "property": "Bader charges", "method": {"name": "r²SCAN, with Bader's analysis of the density", "program": "our DFT code", "known_error": "In our tests on over 100 crystals, our DFT code's and VASP's mean charges of an element differed by 0.01 e in the median, and by about 0.3 e at most, in perchlorates, where our DFT code's match a calculation with all the electrons."}, "notes": ["Sites are numbered by element in the order of the structure's list, and are given only where an element's atoms differ by 0.05 e or more.", "A Bader charge is not an oxidation state: in a salt it's usually smaller, and in an alloy it also counts how the atoms share the space.", "Our own script averages the atoms' charges, and gives any maximum of the density on a bond between two like atoms of a non-metal or metalloid to those atoms.", "Electrons between the atoms, as in an electride, count as an atom's unless the density has a maximum there.", "The values leave out spin–orbit coupling."], "caution": "The crystal's structure or ground state is in some doubt; see the notes after the results.", "structure": {"cell": {"a": 4.758, "c": 6.7}, "sites": [["Hf", "4i", 0, 0.5, 0.2485], ["Nb", "1a", 0, 0, 0], ["Al", "1b", 0, 0, 0.5], ["Al", "1c", 0.5, 0.5, 0], ["Al", "1d", 0.5, 0.5, 0.5]], "relaxed_in": "r²SCAN", "starting_structure": "a calculated one from the Alexandria database"}, "values": {"mean_charges_e": {"Hf": 0.78, "Nb": -0.71, "Al": -0.8}, "charges_of_unlike_sites_e": {"Al1": -0.7, "Al2": -0.65, "Al3": -1.05}, "mean_basin_volumes_Å3": {"Hf": 17.6, "Nb": 21.6, "Al": 19.9}}, "ground_state": {"method": "r²SCAN", "program": "our DFT code", "energy_above_hull_meV_per_atom": 88, "magnetic_order": "none"}, "notes_on_the_results": {"notes": ["The remaining notes are on the crystal's structure and ground state.", "The crystal's relaxation moved far from the starting structure.", "The crystal's relaxation began in space group Pmma with 16 atoms in the primitive cell, and ended within 0.03 Å of the higher symmetry of space group P4/mmm."]}, "run_times": {"this_property": ["Our DFT code, r²SCAN single point with Bader charges (8 atoms, 576 k-points): 44 s on 4 vCPUs (Intel Xeon)."]}}